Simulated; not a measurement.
{"subject": "InGaZnO₄ with Sn on 11.1% of the In sites (1.4×10²¹ cm⁻³)", "series": ["Dopants on 11.1% of the In sites of InGaZnO₄ (1.4×10²¹ cm⁻³)", "Sn on In in InGaZnO₄"], "host": {"name": "InGaZnO₄", "space_group": "R3m", "conventional_vectors_ang": {"a": [-1.655, 2.867, 0.0], "b": [3.311, 0.0, 0.0], "c": [0.0, 0.0, -25.765]}, "about": "Its lattice was relaxed beforehand in our DFT code, with r²SCAN. It's a crystal with its Ga and Zn in separate layers. Real IGZO has those mixed, and in transistors is mostly amorphous.", "conduction_edge_at": "Γ", "valence_edge_at": "0.33 of the way from Γ to Z"}, "cell": {"about": "One neutral dopant in a periodic cell with the undoped lattice, so the dopants form an ordered array, all of them substitutional, with no pairs, clusters or compensating defects. It doesn't show whether so much can be dissolved, or how much of it would be active in a real sample. In particular, one neutral dopant can't form a negative DX centre by taking another's electron.", "formula": "Zn9In8Ga9O36Sn", "nearest_dopants_apart_ang": 9.9, "vectors_ang": [[-4.966, 8.601, 0.0], [9.932, 0.0, 0.0], [4.966, -0.956, -8.588]]}, "structure": {"method": "r²SCAN in VASP 6.6.1 (our patched build), on a k-mesh of 3×3×3, through Γ, with our own optimiser. PBEsol first relaxed 6 starts with no symmetry in a cell of 63 atoms: the dopant on its site, with its neighbours moved out or in, with a bond broken in either of two ways, and shaken. r²SCAN then relaxed the lowest few there, each with the symmetry that it nearly had, and the best once more with no symmetry and a bond stretched. A form with less symmetry is taken only if it's lower by about 0.03 eV. In r²SCAN, a dopant whose valence differs from the replaced atom's began with a moment, and unless one is given lost it, or was lower without it. A hybrid's own relaxation, which wasn't run, might trap a carrier that this leaves free.", "site": "In site, beside 6 O", "point_group": "m", "dopant's_move_ang": 0.0, "bonds_ang": ["O 2.100", "O 2.100", "O 2.102", "O 2.106", "O 2.106", "O 2.108"], "the_replaced_atom's_bonds_ang": ["O 2.185", "O 2.185", "O 2.185", "O 2.191", "O 2.191", "O 2.191"], "atoms_near_the_dopant_ang": ["Sn 0.000 0.000 0.000", "O 1.578 0.915 1.040", "O -1.578 0.915 1.040", "O 0.000 -1.822 1.049", "O 1.576 -0.911 -1.060", "O -1.576 -0.911 -1.060", "O 0.000 1.821 -1.062", "O 0.000 -0.002 -3.092", "In 1.660 -2.873 -0.005", "In -1.660 -2.873 -0.005", "In 3.318 0.001 -0.006", "In -3.319 0.001 -0.006", "In -1.658 2.877 -0.008", "In 1.658 2.877 -0.008", "Zn 1.646 0.960 3.033", "Zn -1.646 0.960 3.033", "Zn 0.000 -1.903 3.048", "O 0.000 0.010 3.599", "Ga 0.000 1.905 -3.057", "Ga 1.650 -0.952 -3.059", "Ga -1.650 -0.952 -3.059", "O 3.298 -1.903 1.041", "O -3.298 -1.903 1.041", "O 0.000 3.808 1.049", "O 0.000 -3.808 -1.058", "O 3.300 1.907 -1.057", "O -3.300 1.907 -1.057"], "notes": ["This cell's shape keeps only a mirror of the crystal's symmetry."]}, "lattice_strain": {"method": "r²SCAN in VASP 6.6.1 (our patched build): the doped cell's stress, less the undoped cell's and corrected for the plane waves' cutoff and the forces left on its atoms, over the host's stiffness. This is the strain that would free the cell, to first order, averaged over the dopant's orientations. It includes the free carriers' own effect. The bands below are at the undoped lattice, and the gap's further change is the undoped host's under this strain, in r²SCAN.", "known_error": "Against measured lattices, for 17 dopants in Si, Ge, diamond, GaAs, GaSb and two oxides, the median error in the strain over the dopants' density was 0.25 Å³, or 9%, with every sign right, which passed our check. In those oxides, Nb's in SrTiO₃ was 1% too large, and Sn's in In₂O₃ 37% too small. It has no layered host.", "mean_linear_strain_percent": 0.151, "by_axis_percent": {"across c": 0.075, "along c": 0.302}, "linear_strain_over_the_dopants'_density_ang3": 1.11, "gap's_further_change_eV": -0.021}, "bands": {"method": "Each method is a self-consistent run in VASP 6.6.1 (our patched build) on the structure above, with a Gaussian smearing of 0.08 eV and no spin–orbit coupling. Our own script unfolds its orbitals by projecting them on the host's Bloch states. A doped cell's band edge is where most of the weight of the host's edge state has gone, so the dopant's own states may lie in the gap beyond it. Where the dopant splits degenerate states, an edge or valley is the mean of those that fold onto one k-point of the cell. Changes are from the same cell with no dopant, and an edge's own shift is against the mean potential at the cores of the host's atoms beyond the dopant's neighbours. A share on an atom is that of the weight within all the atoms' spheres. Carriers count as free where over half of their orbital (or 35%, if that gives a whole number of them) lies on the host's few states nearest the edge, or nearly all on its nearest dozen, and the edge itself holds some. Two filled orbitals that share one such state evenly count as one. The plane waves reach 430 eV, with the PAW files Ga_d_GW, In_d_GW, O_GW, Sn_d and Zn_GW. The undoped host's Fermi surface for that many carriers comes from fine k-meshes of its primitive cell, in the same method, at 0 K, and gives the rigid bands' values. The unfolded band's shift and slope at one pair of k-points then give the values with the dopant, and those with the same carriers in a uniform background in its place. Those points lie away from the array's Bragg planes, on HSE06's surface for the nearest of 0.5, 1, 2 or 3 carriers in the cell. An ordered array also slows an orbital just by mixing in the host's states that it folds nearby, as a random alloy wouldn't. So the slope is divided by that which the same mixture of up to 14 of the nearest would have in the rigid bands. The Fermi level and the edges keep the array's repulsion between those states, except among nearly level ones, whose mean is taken. The optical mass is ne²/ε₀ωp², with ωp unscreened, so a measured plasma edge lies lower by about √ε∞. It has no enhancement by phonons. None of these functionals has the carriers' dynamical screening, which narrows a real doped crystal's gap, and only the hybrid has part of their exchange. The absorption edge is the lowest vertical transition that the carriers don't block, whether or not it's allowed, with no excitons or band tails. The band that holds no carriers is taken to shift as its edge does. The array folds host states near the conduction edge onto each other, and the dopant's self-consistent potential mixes them. The scattering potential is the root-mean-square matrix element between those that first become nearly level, about 1.51 eV from the edge and 0.73 Å⁻¹ apart, times the cell's volume. Where a second band is nearly level at the same wavevector, the mean includes the element with it too, which may be zero by symmetry. In the Born approximation the rate of scattering between them goes as its square. It isn't a mobility, and says nothing of scattering between other states. It's left out where the dopant mixes them strongly with further levels.", "known_error": "The masses missed our check against measured plasma energies: for 10 pairs of host and dopant, HSE06's median error was 32%, and the meta-GGAs' 19 to 34%. In HSE06, Mo in In₂O₃ got no mass, and counts as a miss. P in Ge was within 1%, Sn in In₂O₃ about 10% too light, C in GaAs 45% too heavy, and Nb in SrTiO₃ 65% too light. Two labs' masses for Al in ZnO themselves differ by a factor of 1.8. The rise of the absorption edge, or of the Fermi level over the valence edge, missed our check: for 10 donors in oxides and GaN, HSE06's was always above the measured one, by a median of 0.24 eV, or 82%, and the meta-GGAs' by 0.23 to 0.29 eV. It had the right order in 39 of the 41 pairs of one lab's samples that differ by over 0.05 eV. The gap's narrowing by carriers missed our check: for Si in β-Ga₂O₃ and Zn in GaAs, HSE06 gave only about 12% of that inferred from measurements, and the meta-GGAs about 5%. In our tests on F in ZnO and Al in Si, a cutoff of 620 eV with finer grids moved the meta-GGAs' change of gap, Fermi level and mass by at most 1%. For Al in 54 atoms of Si, a finer k-mesh moved HSE06's by 3%, 1% and under 1%. The array's shape matters. For 147 dopants in two shapes of cell, scaled to one concentration, r²SCAN's change of gap differed by a median of 0.012 eV (28% of it), and for one in ten by over 0.04 eV, or more than its own size. Between two shapes of cell, for 120 donors and acceptors in r²SCAN, the dopant's effect on the Fermi level differed by a median of 0.006 eV (2% of its depth), and for one in ten by over 0.04 eV (9%). Its effect on the mass differed by under 4% of the mass for nine in ten.", "HSE06, a screened hybrid": {"k_mesh": "2×2×2, shifted off Γ", "spin": "It was run without spin.", "outcome": "Each dopant gives 1 free electron to the host's conduction band, or 1.4×10²¹ cm⁻³.", "undoped_gap_eV": 2.995, "gap_change_eV": -0.271, "conduction_edge": {"shift_eV": -0.264, "weight_kept_percent": 98, "on_the_dopant_percent": 4.5}, "valence_edge": {"shift_eV": 0.007, "weight_kept_percent": 100, "on_the_dopant_percent": 0.0}, "free_electrons": {"with_the_dopant": {"fermi_level_above_the_conduction_edge_eV": 1.359, "fermi_level_above_the_valence_edge_eV": 4.083, "absorption_edge's_rise_eV": 1.097, "optical_mass_in_electron_masses": 0.445, "unscreened_plasma_energy_eV": 2.05}, "undoped_in_a_uniform_background": {"gap_change_eV": -0.13, "fermi_level_above_the_conduction_edge_eV": 1.374, "absorption_edge's_rise_eV": 1.253, "optical_mass_in_electron_masses": 0.441, "unscreened_plasma_energy_eV": 2.06}, "undoped_with_rigid_bands": {"fermi_level_above_the_conduction_edge_eV": 1.329, "absorption_edge's_rise_eV": 1.338, "optical_mass_in_electron_masses": 0.453, "optical_mass_by_axis": {"across c": 0.424, "along c": 0.526}, "unscreened_plasma_energy_eV": 2.04, "states_at_the_fermi_level_per_eV_cm3": 2e+21}}, "band_at_the_fermi_surface": {"slope_over_the_undoped_band's": 1.02, "with_only_the_seven_nearest_put_down_to_the_array": 1.02, "with_the_array's_own_slowing": 1.0, "weight_kept_percent": 97, "on_the_dopant_percent": 5.1, "mostly_in_its_shell": "s", "on_the_replaced_atom_when_undoped_percent": 2.9}, "scattering_potential_for_electrons_eV_ang3": 36.0}, "r²SCAN, a meta-GGA": {"k_mesh": "5×5×5, through Γ", "spin": "It was run without spin.", "outcome": "Each dopant gives 1 free electron to the host's conduction band, or 1.4×10²¹ cm⁻³.", "undoped_gap_eV": 1.749, "gap_change_eV": -0.142, "conduction_edge": {"shift_eV": -0.129, "weight_kept_percent": 98, "on_the_dopant_percent": 3.9}, "valence_edge": {"shift_eV": 0.014, "weight_kept_percent": 99, "on_the_dopant_percent": 0.0}, "free_electrons": {"with_the_dopant": {"fermi_level_above_the_conduction_edge_eV": 1.334, "fermi_level_above_the_valence_edge_eV": 2.94, "absorption_edge's_rise_eV": 1.2, "optical_mass_in_electron_masses": 0.469, "unscreened_plasma_energy_eV": 2.0}, "undoped_in_a_uniform_background": {"gap_change_eV": -0.002, "fermi_level_above_the_conduction_edge_eV": 1.344, "absorption_edge's_rise_eV": 1.351, "optical_mass_in_electron_masses": 0.463, "unscreened_plasma_energy_eV": 2.01}, "undoped_with_rigid_bands": {"fermi_level_above_the_conduction_edge_eV": 1.338, "absorption_edge's_rise_eV": 1.346, "optical_mass_in_electron_masses": 0.464, "optical_mass_by_axis": {"across c": 0.444, "along c": 0.512}, "unscreened_plasma_energy_eV": 2.01, "states_at_the_fermi_level_per_eV_cm3": 2.1e+21}}, "band_at_the_fermi_surface": {"slope_over_the_undoped_band's": 0.99, "with_only_the_seven_nearest_put_down_to_the_array": 0.99, "with_the_array's_own_slowing": 0.98, "weight_kept_percent": 97, "on_the_dopant_percent": 4.3, "mostly_in_its_shell": "s", "on_the_replaced_atom_when_undoped_percent": 3.0}, "scattering_potential_for_electrons_eV_ang3": 28.0}, "TASK, a meta-GGA made for band gaps": {"k_mesh": "5×5×5, through Γ", "spin": "It was run without spin.", "outcome": "Each dopant gives 1 free electron to the host's conduction band, or 1.4×10²¹ cm⁻³.", "undoped_gap_eV": 2.672, "gap_change_eV": -0.193, "conduction_edge": {"shift_eV": -0.18, "weight_kept_percent": 98, "on_the_dopant_percent": 4.6}, "valence_edge": {"shift_eV": 0.013, "weight_kept_percent": 99, "on_the_dopant_percent": 0.0}, "free_electrons": {"with_the_dopant": {"fermi_level_above_the_conduction_edge_eV": 1.24, "fermi_level_above_the_valence_edge_eV": 3.718, "absorption_edge's_rise_eV": 1.058, "optical_mass_in_electron_masses": 0.479, "unscreened_plasma_energy_eV": 1.98}, "undoped_in_a_uniform_background": {"gap_change_eV": -0.034, "fermi_level_above_the_conduction_edge_eV": 1.262, "absorption_edge's_rise_eV": 1.239, "optical_mass_in_electron_masses": 0.47, "unscreened_plasma_energy_eV": 2.0}, "undoped_with_rigid_bands": {"fermi_level_above_the_conduction_edge_eV": 1.249, "absorption_edge's_rise_eV": 1.26, "optical_mass_in_electron_masses": 0.474, "optical_mass_by_axis": {"across c": 0.443, "along c": 0.549}, "unscreened_plasma_energy_eV": 1.99, "states_at_the_fermi_level_per_eV_cm3": 2.1e+21}}, "band_at_the_fermi_surface": {"slope_over_the_undoped_band's": 0.99, "with_only_the_seven_nearest_put_down_to_the_array": 0.99, "with_the_array's_own_slowing": 0.97, "weight_kept_percent": 96, "on_the_dopant_percent": 5.8, "mostly_in_its_shell": "s", "on_the_replaced_atom_when_undoped_percent": 2.8}, "scattering_potential_for_electrons_eV_ang3": 46.0}, "LAK, a meta-GGA made for gaps and bonding": {"k_mesh": "5×5×5, through Γ", "spin": "It was run without spin.", "outcome": "Each dopant gives 1 free electron to the host's conduction band, or 1.4×10²¹ cm⁻³.", "undoped_gap_eV": 1.981, "gap_change_eV": -0.13, "conduction_edge": {"shift_eV": -0.116, "weight_kept_percent": 98, "on_the_dopant_percent": 4.2}, "valence_edge": {"shift_eV": 0.014, "weight_kept_percent": 99, "on_the_dopant_percent": 0.0}, "free_electrons": {"with_the_dopant": {"fermi_level_above_the_conduction_edge_eV": 1.303, "fermi_level_above_the_valence_edge_eV": 3.154, "absorption_edge's_rise_eV": 1.181, "optical_mass_in_electron_masses": 0.467, "unscreened_plasma_energy_eV": 2.01}, "undoped_in_a_uniform_background": {"gap_change_eV": 0.017, "fermi_level_above_the_conduction_edge_eV": 1.312, "absorption_edge's_rise_eV": 1.337, "optical_mass_in_electron_masses": 0.463, "unscreened_plasma_energy_eV": 2.02}, "undoped_with_rigid_bands": {"fermi_level_above_the_conduction_edge_eV": 1.309, "absorption_edge's_rise_eV": 1.317, "optical_mass_in_electron_masses": 0.464, "optical_mass_by_axis": {"across c": 0.443, "along c": 0.511}, "unscreened_plasma_energy_eV": 2.01, "states_at_the_fermi_level_per_eV_cm3": 2.1e+21}}, "band_at_the_fermi_surface": {"slope_over_the_undoped_band's": 0.99, "with_only_the_seven_nearest_put_down_to_the_array": 0.99, "with_the_array's_own_slowing": 0.98, "weight_kept_percent": 98, "on_the_dopant_percent": 4.5, "mostly_in_its_shell": "s", "on_the_replaced_atom_when_undoped_percent": 2.9}, "scattering_potential_for_electrons_eV_ang3": 26.0}, "agreement": "The methods agree on the number of free carriers. At the undoped lattice the gap narrows in HSE06, r²SCAN, TASK and LAK. Against the rigid bands', the optical mass changes by no more than 8% in HSE06, r²SCAN, TASK and LAK."}, "run_times": ["PBEsol relaxation of a doped cell in VASP, 6 runs (63 atoms): 198 to 525 s each on 8 vCPUs (AMD EPYC).", "r²SCAN relaxation of a doped cell in VASP, 3 runs (63 atoms): 1,408 to 2,953 s each on 32 vCPUs (AMD EPYC).", "r²SCAN bands of the doped cell in VASP (63 atoms): 2,738 s on 32 vCPUs (AMD EPYC).", "r²SCAN stress of the doped cell in VASP (63 atoms): 5,815 s on 32 vCPUs (AMD EPYC).", "r²SCAN stress of the undoped cell in VASP (63 atoms): 3,792 s on 32 vCPUs (AMD EPYC).", "r²SCAN bands of the undoped cell in VASP (63 atoms): 2,263 s on 32 vCPUs (AMD EPYC).", "r²SCAN bands of the undoped cell with carriers in a uniform background in VASP (63 atoms): 2,370 s on 32 vCPUs (AMD EPYC).", "TASK bands of the doped cell in VASP (63 atoms): 7,505 s on 32 vCPUs (Intel Xeon).", "TASK bands of the undoped cell in VASP (63 atoms): 4,301 s on 32 vCPUs (AMD EPYC).", "TASK bands of the undoped cell with carriers in a uniform background in VASP (63 atoms): 6,111 s on 32 vCPUs (AMD EPYC).", "LAK bands of the doped cell in VASP (63 atoms): 2,235 s on 32 vCPUs (AMD EPYC).", "LAK bands of the undoped cell in VASP (63 atoms): 1,437 s on 32 vCPUs (Intel Xeon).", "LAK bands of the undoped cell with carriers in a uniform background in VASP (63 atoms): 2,678 s on 32 vCPUs (AMD EPYC).", "HSE06 bands of the doped cell in VASP (63 atoms): 6,757 s on 32 vCPUs (AMD EPYC).", "HSE06 bands of the undoped cell in VASP (63 atoms): 5,249 s on 32 vCPUs (AMD EPYC).", "HSE06 bands of the undoped cell with carriers in a uniform background in VASP (63 atoms): 11,354 s on 32 vCPUs (Intel Xeon)."]}